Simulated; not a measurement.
{"formula": "K2NaAlAs2", "space_group": "Ibam", "property": "lattice thermal conductivity", "of": {"temperature_K": 600}, "method": {"name": "the phonons' Boltzmann equation with three-phonon, four-phonon and isotope scattering, and wave-like tunnelling between branches, on forces from r²SCAN+rVV10", "program": "The DFT code, phono3py 4.13 and FourPhonon 1.3, with our own scripts for the force constants", "known_error": "In our tests near 300 K, some in PBEsol, crystals that were too anharmonic for this method or had imaginary modes came out at 0.3 to 4 times the measured value."}, "notes": ["The crystal is taken as perfectly ordered, and any mixing of its elements on one kind of site, as in a solid solution, would usually lower the conductivity, and greatly if their masses differ widely.", "Wavevectors q are in the reciprocal axes of the conventional cell. After ≡ comes the shortest equivalent one.", "The remaining notes are on the crystal's structure and ground state.", "The gap in r²SCAN+rVV10 is typically 20 to 30% too narrow, by our tests."], "caution": "Some of these results are doubtful; see the notes after them.", "structure": {"cell": {"a": 6.689, "b": 14.841, "c": 6.433}, "sites": [["K", "8j", 0.2356, 0.1752, 0], ["Na", "4a", 0, 0, 0.25], ["Al", "4b", 0.5, 0, 0.25], ["As", "8j", 0.2022, 0.4051, 0]], "relaxed_in": "r²SCAN+rVV10", "starting_structure": "a calculated one from the Materials Project"}, "values": {"conductivity_W_per_m_K": null}, "ground_state": {"method": "r²SCAN+rVV10", "program": "dft", "energy_above_hull_meV_per_atom": 0, "magnetic_order": "none"}, "notes_on_the_results": {"notes": ["The conductivity isn't settled, since in displacements as large as thermal motion's at 600 K the cubic forces are 32.9% of the harmonic ones, and we trust force constants of the lattice at rest only up to 30%. Its phonons' widths are on average 3.7% of their frequencies. The fitted force constants give no imaginary phonon.", "The solution itself came to 1.19 W/(m K), as a mean over directions. That and the figures below may be far off, and count as no values. In our tests, crystals that were too anharmonic mostly came out at 0.4 to 0.9 times their measured conductivities, but CuI at 4 times. The force constants were fitted to the forces in 118 randomly displaced supercells, with Born charges found by perturbation theory with r²SCAN.", "By direction, the solution came to 1.14 W/(m K) along a, 0.74 along b and 1.69 along c.", "The heat capacity is 1.53 MJ/(m³ K). In displacements as large as classical thermal motion's, the cubic forces are 33% of the harmonic ones. The strongest bonds set that figure, which says little of a loosely held atom. Over all the modes, most of which carry little heat, the phonons' widths are on average 3.7% of their frequencies. Four-phonon collisions make 17% of the scattering of those that carry the heat.", "Half of the heat is carried by phonons below 48 cm⁻¹, and nine tenths below 170, in a spectrum that reaches 342 and whose widest gap runs from 237 to 256. Half is carried by free paths of over 9.2 nm, in modes that hold 1.6% of the heat capacity. Half is carried by phonons that are faster than 2.2 km/s, and half by those that live longer than 3.6 ps. These medians follow whichever modes still carry the heat, so more scattering can raise them. Those figures are of the mean over directions. In the worst one, half of the heat is carried by modes that hold 0.42% of the heat capacity, and the carriers' velocities have a median component that way of 1.4 km/s, and their lifetimes a median of 4.7 ps. In the best, those are 1.6%, 1.8 km/s and 2.8 ps.", "By frequency, in steps of 50 cm⁻¹ from zero, the shares of the heat are 53, 24, 12, 3, 3 and 3%, with 2% above 300. By branch, counted from the lowest at each wavevector, the first 6 carry 23, 25, 22, 2, 1 and 1%, and the other 30 together 27%.", "These are the 8 modes with the largest shares of the heat on this mesh of 810 wavevectors, each with its number of equivalent wavevectors, its frequency, speed and lifetime, and their joint share: branch 3 at q = (1/9, 1/5, 1/9), ×8, 38 cm⁻¹, 4.1 km/s, 6.4 ps, 1.9%; branch 2 at q = (1/9, 0, 0), ×2, 17 cm⁻¹, 2.9 km/s, 31 ps, 1.6%; branch 2 at q = (0, 0, 1/9), ×2, 17 cm⁻¹, 2.9 km/s, 29 ps, 1.6%; branch 3 at q = (1/9, 0, 1/9), ×4, 35 cm⁻¹, 4.2 km/s, 8.4 ps, 1.6%; branch 2 at q = (1/9, 1/5, 0), ×4, 19 cm⁻¹, 2.8 km/s, 21 ps, 1.6%; branch 3 at q = (0, 1/5, 0), ×2, 18 cm⁻¹, 3.9 km/s, 22 ps, 1.5%; branch 2 at q = (0, 1/5, 1/9), ×4, 20 cm⁻¹, 2.8 km/s, 19 ps, 1.5%; branch 3 at q = (0, 0, 1/9), ×2, 27 cm⁻¹, 4.5 km/s, 10 ps, 1.4%. The modes nearest Γ also stand for the longer waves that the mesh misses, so their shares, and those of the lowest frequencies, depend on the mesh. The four-phonon rates are sampled at random, so the lifetime and share of a mode that is scattered mostly that way can be far off.", "It would be 22% higher without four-phonon scattering, the same with one isotope of each element, and 1% lower by relaxation times, which treat every collision as resisting the flow. Tunnelling between modes gives 14% of it, or 0.17 W/(m K), which is left out of the shares of the heat above. Our own correction for the longest sound waves, which phono3py's mesh samples poorly, gives 9% of the conductivity. In grains of 100 nm, whose walls scatter every phonon, it is 1.03 W/(m K), or 87% as much. That includes 0.17 W/(m K) of tunnelling, which was calculated again with the walls' scattering added to the modes' widths. Of the heat in those grains, tunnelling aside, half is carried below 54 cm⁻¹ and nine tenths below 195, and the lowest three branches carry 65%. With tunnelling, the conductivity within such a grain is 0.97 W/(m K) along a, 0.62 along b and 1.50 along c. Tunnelling isn't calculated again for the mean values without four-phonon scattering and with one isotope of each element, but is held at 0.17 W/(m K).", "By the fitted force constants, the lowest optical mode at Γ is 81 cm⁻¹, with 62% of its kinetic energy on As and 35% on K; and the lowest mode of the waves that double the cell, at the zone-boundary point q = (0, 0, 1) ≡ (0, 1, 0), is 33 cm⁻¹, moving the atoms mostly along c, with 63% of its kinetic energy on As, 15% on K, 12% on Al and 10% on Na. Under 40 cm⁻¹ the fit can be off by tens of cm⁻¹, and can hide a weak instability. A mode can be low because its atoms are heavy, so these shares needn't show which atom is held most loosely.", "A separate calculation of its harmonic spectrum, by frozen waves, found no imaginary mode at its own wavevectors."]}, "run_times": {"this_property": ["Drawing of randomly displaced supercells: 2 s on 4 vCPUs (AMD EPYC).", "r²SCAN+rVV10 single point, 37 runs: from 13 s (48 atoms, 4 k-points) to 2.8 min (60 atoms, 6 k-points) on 4 vCPUs, summing to 23 min.", "r²SCAN+rVV10 single point, 83 runs: from 6 s (36 atoms, 2×2×2 k-mesh) to 28 s (60 atoms, 6 k-points) on 16 vCPUs, summing to 18 min.", "r²SCAN+rVV10 single point, 2 runs (60 atoms, 2×2×2 k-mesh): 3 s each on one H100 GPU.", "r²SCAN DFPT permittivity and Born charges with their ground state (12 atoms, 48 k-points, 216-point k-mesh for the density and further k-points of its own for the field's response): 3.1 min on 4 vCPUs (Intel Xeon Platinum 8259CL).", "phono3py and FourPhonon, phonon Boltzmann transport with three-phonon scattering and randomly sampled four-phonon processes, after a fit of force constants to given forces (12 atoms, 810 three-phonon q-points): 4.3 min on 16 vCPUs (Intel Xeon).", "Together these used 7.6 vCPU-hours and 6 s of an H100."]}}